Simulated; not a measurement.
{"formula": "Sc5Ni2Au", "space_group": "I4/mcm", "property": "Bader charges", "method": {"name": "r²SCAN, with Bader's analysis of the density", "program": "our DFT code", "known_error": "In our tests on over 100 crystals, our DFT code's and VASP's mean charges of an element differed by 0.01 e in the median, and by about 0.3 e at most, in perchlorates, where our DFT code's match a calculation with all the electrons."}, "notes": ["A Bader charge is not an oxidation state: in a salt it's usually smaller, and in an alloy it also counts how the atoms share the space.", "Our own script averages the atoms' charges, and gives any maximum of the density on a bond between two like atoms of a non-metal or metalloid to those atoms.", "Electrons between the atoms, as in an electride, count as an atom's unless the density has a maximum there.", "The values leave out spin–orbit coupling."], "caution": "The crystal's structure or ground state is in some doubt; see the notes after the results.", "structure": {"cell": {"a": 7.139, "c": 11.95}, "sites": [["Sc", "4c", 0, 0, 0], ["Sc", "16l", 0.161, 0.661, 0.1391], ["Ni", "8h", 0.3713, 0.8713, 0], ["Au", "4a", 0, 0, 0.25]], "relaxed_in": "r²SCAN", "starting_structure": "a calculated one from the Alexandria database"}, "values": {"mean_charges_e": {"Sc": 1.37, "Ni": -2.07, "Au": -2.64}, "mean_basin_volumes_Å3": {"Sc": 13.0, "Ni": 24.9, "Au": 36.6}, "electrons_outside_the_atoms_per_formula_unit": 0.1}, "ground_state": {"method": "r²SCAN", "program": "our DFT code", "energy_above_hull_meV_per_atom": 24, "magnetic_order": "ferromagnetic"}, "notes_on_the_results": {"notes": ["The density has maxima away from the nuclei, whose 0.10 electrons per formula unit belong to no atom.", "The remaining notes are on the crystal's structure and ground state.", "DFT often gives a metal weak moments that the real one lacks, so this one's may not be real."]}, "run_times": {"this_property": ["Our DFT code, r²SCAN single point with Bader charges (16 atoms, 8×8×8 k-mesh, spin-polarised): 70 s on 16 vCPUs (AMD EPYC)."]}}